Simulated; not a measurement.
{"formula": "TbCoSi", "space_group": "P4/nmm", "property": "magnetic ordering temperature, exchange couplings and magnons", "method": {"name": "r²SCAN linear response, with a classical Monte Carlo", "program": "Our DFT code and UppASD 6.0.2"}, "notes": ["These values belong to the calculated collinear order, which may well not be the real one, and another order would have others.", "The spins are turned slightly, with all the electrons free to relax, and the energy is mapped on E = −Σ J e·e over pairs of unit vectors, so a positive J favours parallel spins.", "The Curie–Weiss temperature is much rougher than an ordering temperature, and can have the wrong sign where couplings compete.", "A coupling's neighbours are the number of such pairs that an atom of its first site has, on average.", "The remaining notes are on the crystal's structure and ground state.", "Tb is calculated as trivalent, with its 4f electrons held in the core, so their moment and levels are left out. Its PAW file is pslibrary's, regenerated with an added f projector that was set by agreement with VASP.", "r²SCAN can give a metal moments that are too large, or that the real one lacks, and can choose the wrong order."], "caution": "Some of these results are doubtful; see the notes after them.", "values": {"neel_temperature_without_4f_moments_K": 63, "mean_field_temperature_without_4f_moments_K": 93, "curie_weiss_temperature_without_4f_moments_K": -130, "model_keeps_the_order": true, "magnon_bandwidth_meV": 392, "fastest_magnon_speed_km_per_s": 87, "slowest_magnon_speed_km_per_s": 70, "mean_spins_with_what_they_induce_μB": {"Co": 0.67}, "chief_couplings": [{"pair": "Co–Co", "distance_Å": 2.84, "neighbours": 2, "spins": "parallel", "J_meV": 17.5}, {"pair": "Co–Co", "distance_Å": 2.84, "neighbours": 2, "spins": "opposed", "J_meV": -15.6}, {"pair": "Co–Co", "distance_Å": 4.02, "neighbours": 4, "spins": "opposed", "J_meV": -4.3}, {"pair": "Co–Co", "distance_Å": 5.68, "neighbours": 2, "spins": "parallel", "J_meV": 2.5}, {"pair": "Co–Co", "distance_Å": 5.68, "neighbours": 2, "spins": "parallel", "J_meV": -0.7}, {"pair": "Co–Co", "distance_Å": 6.35, "neighbours": 4, "spins": "opposed", "J_meV": -2.1}, {"pair": "Co–Co", "distance_Å": 6.35, "neighbours": 4, "spins": "parallel", "J_meV": -0.8}, {"pair": "Co–Co", "distance_Å": 6.54, "neighbours": 2, "spins": "parallel", "J_meV": 1.5}, {"pair": "Co–Co", "distance_Å": 8.03, "neighbours": 4, "spins": "parallel", "J_meV": -1.4}]}, "structure": {"origin_choice": 2, "cell": {"a": 4.017, "c": 6.541}, "sites": [["Tb", "2c", 0.25, 0.25, 0.3133], ["Co", "2a", 0.75, 0.25, 0], ["Si", "2c", 0.25, 0.25, 0.8154]], "relaxed_in": "r²SCAN", "starting_structure": "a calculated one from the Materials Project"}, "measured": ["The measured magnetic order of its Tb atoms is antiferromagnetic, in ferromagnetic layers stacked + + − − along c, at 2 K, by neutron diffraction, on a powder (Welter et al., Journal of Alloys and Compounds, 1994). The calculation holds the 4f electrons of Tb in the core, and so leaves out their moments.", "The measured Néel temperature of its Tb atoms is 140 K, by susceptibility and neutron diffraction, on a powder (Welter et al., Journal of Alloys and Compounds, 1994). The calculation holds the 4f electrons of Tb in the core, and so leaves out their moments.", "A real order can be non-collinear, or repeat over a longer distance than any of the few arrangements that are calculated."], "ground_state": {"method": "r²SCAN", "program": "our DFT code", "energy_above_hull_meV_per_atom": 0, "magnetic_order_without_4f_moments": "antiferromagnetic"}, "notes_on_the_results": {"notes": ["In this calculation it is a metal. The 4f spins of Tb are left out, since those electrons are held in the core. So these results are for the other spins alone. In the real crystal the 4f spins couple to those, which can change the order, its temperature and its magnons, most where the other spins' own couplings are weak.", "All of one atom's couplings add up to: Co +95.4 meV. In such a sum each counts as positive where it favours this order. The model fades them out between 12 and 24 Å, and each sum is of the faded ones, though the chief couplings are given whole. Pairs that the crystal's symmetry relates have different couplings in this order, which no Heisenberg model on a rigid lattice would give. One cause may be that the order strains the cell, so that the pairs' lengths differ from those listed by up to 0.06 Å. The couplings are therefore averaged for all but the magnons, and then add up to: Co +24.1 meV. In the model, parallel spins lie 29 meV per spin above this order, with the structure held.", "In the model this order is stable against every small turn, so no spiral, canting or other order lies lower.", "Moments this small change their size as they turn, which the model leaves out, so the temperatures may be wrong by a factor of two or more. Couplings that oppose this order cancel 48% of those that favour it. The Monte Carlo's figure is sensitive to errors in that share.", "The magnons are from linear spin-wave theory without anisotropy. The higher magnons would be broadened by the electrons' spin flips. The model holds these small moments at a fixed size, so its magnons may be far off.", "The response is on a k-mesh of 432 points, with a smearing of 0.1 eV.", "A metal's distant couplings converge slowly. In our test on 142 metals of up to 16 atoms, by the force theorem, a k-mesh 1.5 times as fine, with the couplings faded out by 36 Å, changed the mean-field temperature by a median 1%. It changed those stiffnesses and magnon speeds that we would give as values by a median 3%, and one in ten by over 14%, and it reversed the order's stability against small turns in 9 of the metals.", "The remaining notes are on the crystal's structure and ground state.", "Learned potentials relaxed some other structures of this formula and put them higher, and DFT didn't calculate them, so one may still be lower.", "In its magnetic order, a distortion strains the crystal by up to 1.0%, which is averaged out in the structure that is given."]}, "run_times": {"this_property": ["Our DFT code, r²SCAN single point (12 atoms, 72 k-points, spin-polarised, light settings): 15 s on 4 vCPUs (AMD EPYC).", "Our DFT code, r²SCAN single point with exchange couplings (12 atoms, 432 k-points, spin-polarised): 4.2 min on 16 vCPUs (Intel Xeon).", "UppASD, classical Heisenberg Monte Carlo temperature scan with the model's ground state and spin waves (4 spins and 2,180 couplings per cell, supercells of some thousands of spins): 7.6 min on 2 vCPUs (AMD EPYC).", "Together these used 83 vCPU-minutes."]}}